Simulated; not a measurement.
{"formula": "Ac2GeBr2", "space_group": "P-3m1", "property": "effective masses", "method": {"name": "r²SCAN+rVV10 without spin–orbit coupling or phonons, as the bare bands' conductivity masses, averaged over each edge's carriers at 300 K", "program": "The DFT code and BoltzTraP2 26.3.1", "known_error": "In our tests against HSE06 with spin–orbit coupling, r²SCAN's mean masses were 8% off for the electrons of 12 semiconductors and 13% off for the holes of nine, which were mostly too light."}, "notes": ["A carrier's mass is the harmonic mean over directions.", "The distance to the next band is the least at one k-point, among the states within 0.1 eV of the edge.", "Spin–orbit coupling on its heavy atoms can change the masses markedly."], "caution": "Some of these results are doubtful; see the notes after them.", "structure": {"cell": {"a": 4.63, "c": 9.725}, "sites": [["Ac", "2d", "1/3", "2/3", 0.1788], ["Ge", "1a", 0, 0, 0], ["Br", "2d", "1/3", "2/3", 0.6399]], "relaxed_in": "r²SCAN+rVV10", "starting_structure": "a calculated one from the Alexandria database"}, "values": {"electron_mass_mₑ": 0.39, "electron_masses_by_direction_mₑ": {"in the ab plane": 0.31, "along c": 0.74}, "electron_density_of_states_mass_mₑ": 1.1, "effective_density_of_conduction_states_at_300_K_per_cm3": 2.7e+19, "conduction_bottom_at": "M", "distance_to_the_next_conduction_band_eV": 2.21, "hole_mass_mₑ": 1.2, "hole_masses_by_direction_mₑ": {"in the ab plane": 0.79, "along c": 40}, "hole_density_of_states_mass_mₑ": 7.5, "effective_density_of_valence_states_at_300_K_per_cm3": 5.1e+20, "valence_top_at": "L", "distance_to_the_next_valence_band_eV": 0.0}, "ground_state": {"method": "r²SCAN+rVV10", "program": "dft", "energy_above_hull_meV_per_atom": 0, "magnetic_order": "none"}, "notes_on_the_results": {"notes": ["HSE06 puts the valence top at Γ, so the holes' masses may differ from these.", "The remaining notes are on the crystal's structure and ground state.", "The crystal's relaxation began in space group C2/m with 5 atoms in the primitive cell, and ended within 0.03 Å of the higher symmetry of space group P-3m1.", "At its size, the gap in r²SCAN+rVV10 is typically 20 to 40% too narrow, by our tests, and can be under half the real one."]}, "run_times": {"this_property": ["r²SCAN+rVV10 single point with band energies (5 atoms, 120 k-points, bands at 82 k-points): 37 s on 4 vCPUs (Intel Xeon).", "r²SCAN+rVV10 single point with band energies, 4 runs (5 atoms, 120 k-points): from 20 s (bands at 320 k-points) to 26 s (bands at 285 k-points) on 16 vCPUs (Intel Xeon), summing to 89 s.", "BoltzTraP2, band interpolation and Boltzmann transport (5 atoms, 3 bands, 603 irreducible k-points): 5 s on 4 vCPUs (AMD EPYC).", "Together these used 27 vCPU-minutes."]}}